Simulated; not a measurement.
{"compound": "Cu2(C10H21N2O)2", "formula": "C20H42Cu2N4O2", "g_per_mol": 497.7, "ligands_with_charges_guessed_from_their_bond_lengths": {"C10H21N2O": "CC(C)N=C([N-]C(C)C)OC(C)C, bound by 2 N to 2 metal atoms"}, "crystal": "The start is a measured structure (at 150 K, Willcocks et al., 2013, doi:10.1039/c3dt00104k; COD 7022571). Some of its sites were disordered, and only one of each was kept. As it's used here, it's in P2_1/c and is made of molecules, with 4 C20H42Cu2N4O2 in a primitive cell.", "method": "Plane-wave PAW DFT in VASP 6.6.1, at 520 eV, without spin–orbit coupling. rev-vdW-DF2 relaxed the crystal, with its cell and in its starting symmetry unless a mode at Γ proved clearly unstable, and the free molecule. r²SCAN-D4, r²SCAN+rVV10 and, in all but the dearest crystals, PBE0-D4 are single points on those structures. The compound is taken to stay this crystal and to evaporate whole: melting, other crystal forms, the loss of a ligand and decomposition weren't calculated, so a value doesn't show that it can be sublimed. Each molecule is in a cube that keeps it over 9 Å from its images, with a dipole correction. The crystal's k-mesh is 2×2×1 for its energies, in a primitive cell of 10.3×14.1×18.0 Å, and repeats over at least 10.5 Å for its relaxation. PBE0's exact exchange is cut off at 7 Å in both phases. No other size of molecule was tried in the vapour. Its vibrations weren't calculated, so it has no vapour pressure, and the crystal's stability is untested.", "known_errors": ["In a check against measurements, rev-vdW-DF2 met our marks for enthalpies and temperatures, but missed our mark for changes between like compounds. They're mostly halides, carbonyls, cyclopentadienyls and β-diketonates, with no amide or alkoxide. Some vibrations, single points and gases' shapes were redone after its first scores.", "On 69 measured crystals the enthalpy's mean error was 13% in rev-vdW-DF2, 13% in r²SCAN-D4, 19% in r²SCAN+rVV10 and 11% in PBE0-D4, with biases of +8%, +3%, +17% and +3%. Part of that is the measurements', as two of one compound differ by 13% on average, in the 39 that have several. In rev-vdW-DF2 the change between 92 like pairs was off by 14 kJ/mol (81% of its mean size), with the right sign in 40 of the 53 changes of 10 kJ/mol or more.", "On 29, the kelvins at which a measured pressure is reached were off by 8%, 12%, 8% and 12%, in that order of methods, and the pressures by a mean 1.0, 1.6, 1.0 and 1.7 powers of ten. For the 16 metal-organics, hypothetical packings included, log10 of the calculated pressure over the measured one averaged +1.2, +1.9, +0.1 and +2.4, and 9 M(acac)3's entropies of sublimation were 12 to 20% too high, which r²SCAN+rVV10's high enthalpies offset.", "Hypothetical packings were off by 24% in 25 enthalpies and 15% in 6 temperatures, in rev-vdW-DF2. The worst temperature, ZrBr4's, was off by -44%.", "A second DFT program, our DFT code, repeated 44 early crystals' static energies on the same structures. It differed by a mean 1.5% in r²SCAN+rVV10, but was always lower in rev-vdW-DF2: by 4 to 7% for compounds with carbon, and by up to 18% for halides.", "In small crystals, 680 eV (six tested) or finer grids (five) moved the static energies by 0.6% at most. Another 3 Å on the least vacuum and the mesh's least repeat (eleven) moved them by up to 0.3%, or 2% in SbI3. A larger cell for the vibrations moved six crystals' entropies by up to 1.6%, and their lowest optical modes by up to 7%, but in 39 whose first cell had forces of over 0.04 eV/Å it moved the entropy by up to 6%, and in 17 of those a low mode by 10 to 58%. ", "For a random 30 early molecules of over 35 atoms, a longer search of the gas's shapes, from another seed, gained at most 0.6 kJ/mol (0.3% of the static energy). "], "spin": {"net_unpaired_electrons": "0", "about": "No other spin of the crystal's own molecule was calculated. The monomer's spin was chosen separately."}, "sublimation": [{"change": "Cu2(C10H21N2O)2, crystal → Cu2(C10H21N2O)2, gas", "static_energy_kJ_per_mol": {"rev-vdW-DF2": 146.4, "r²SCAN-D4": 133.8, "r²SCAN+rVV10": 154.9, "PBE0-D4": 126.3, "range": "28.6 kJ/mol, 20% of their mean size"}, "enthalpy_at_298_K_kJ_per_mol_guessed_as_2RT_less": {"rev-vdW-DF2": 141.4, "r²SCAN-D4": 128.8, "r²SCAN+rVV10": 150.0, "PBE0-D4": 121.4, "range": "28.6 kJ/mol, 21% of their mean size"}}, {"change": "1/2 Cu2(C10H21N2O)2, crystal → CuC10H21N2O (the monomer), gas", "static_energy_kJ_per_mol": {"rev-vdW-DF2": 301.9, "r²SCAN-D4": 313.6, "r²SCAN+rVV10": 326.5, "PBE0-D4": 286.6, "range": "39.9 kJ/mol, 13% of their mean size"}, "enthalpy_at_298_K_kJ_per_mol_guessed_as_2RT_less": {"rev-vdW-DF2": 296.9, "r²SCAN-D4": 308.7, "r²SCAN+rVV10": 321.5, "PBE0-D4": 281.6, "range": "39.9 kJ/mol, 13% of their mean size"}}], "parts_of_the_first_static_energy_kJ_per_mol": {"parting_the_rigid_molecules_in_rev-vdW-DF2": 159.3, "their_relaxing_in_the_gas_in_rev-vdW-DF2": -12.9, "the_D4_term_of_r²SCAN-D4": 95.5, "the_D4_term_of_PBE0-D4": 152.4}, "in_rev-vdW-DF2": {"mean_bonds_Å": {"measured": {"Cu–N": 1.876, "Cu to Cu (bridged, and perhaps no bond)": 2.451}, "relaxed_crystal": {"Cu–N": 1.872, "Cu to Cu (bridged, and perhaps no bond)": 2.447}, "gas": {"Cu–N": 1.87, "Cu to Cu (bridged, and perhaps no bond)": 2.436}}, "crystal": {"density_g_per_cm3": 1.347, "short_contacts_between_molecules_Å": {"H···H": 2.24, "N···H": 2.79, "C···H": 2.91, "Cu···C": 3.46}, "space_group": "P2_1/c", "hall_symbol": "-P 2ybc", "cell_Å_and_degrees": [14.128, 10.314, 18.021, 90.0, 110.838, 90.0], "fractional_sites": "Cu 0.2706 0.5627 0.5682; Cu 0.2284 0.4559 0.6737; O 0.3559 0.8038 0.7609; O 0.1407 0.2157 0.4814; N 0.3186 0.7045 0.6367; N 0.2822 0.5989 0.7387; N 0.2193 0.4171 0.5043; N 0.1769 0.3163 0.6051; C 0.3188 0.6994 0.7110; C 0.1796 0.3191 0.5318; C 0.5148 0.7230 0.8601; C 0.4894 0.9569 0.8169; C 0.0073 0.1053 0.3832; C 0.9821 0.3392 0.4144; C 0.4141 0.8032 0.5606; C 0.2404 0.8858 0.5481; C 0.1649 0.6278 0.8099; C 0.3133 0.4745 0.8615; C 0.3340 0.3751 0.4322; C 0.1933 0.5403 0.3819; C 0.2508 0.1334 0.6939; C 0.0800 0.2249 0.6818; C 0.4671 0.8170 0.7918; C 0.0293 0.2091 0.4466; C 0.3400 0.8269 0.6038; C 0.2751 0.6023 0.8182; C 0.2257 0.4109 0.4246; C 0.1529 0.1958 0.6383; H 0.4880 0.7431 0.9094; H 0.5977 0.7356 0.8825; H 0.4971 0.6215 0.8411; H 0.4534 0.0238 0.7673; H 0.5719 0.9739 0.8386; H 0.4618 0.9797 0.8654; H 0.0380 0.1342 0.3373; H 0.0418 0.0123 0.4088; H 0.9249 0.0916 0.3545; H 0.8989 0.3305 0.3934; H 0.0043 0.4151 0.4603; H 0.0033 0.3706 0.3639; H 0.4858 0.7618 0.6010; H 0.4310 0.8943 0.5356; H 0.3816 0.7340 0.5112; H 0.2026 0.8179 0.4991; H 0.2528 0.9788 0.5227; H 0.1887 0.9037 0.5806; H 0.1383 0.7208 0.7796; H 0.1570 0.6306 0.8684; H 0.1154 0.5502 0.7744; H 0.2675 0.3925 0.8279; H 0.3075 0.4749 0.9208; H 0.3927 0.4565 0.8680; H 0.3881 0.4478 0.4688; H 0.3414 0.3710 0.3734; H 0.3551 0.2799 0.4610; H 0.1148 0.5644 0.3755; H 0.1990 0.5378 0.3224; H 0.2428 0.6195 0.4155; H 0.3013 0.1104 0.6612; H 0.2360 0.0427 0.7203; H 0.2912 0.2010 0.7424; H 0.1140 0.2968 0.7294; H 0.0630 0.1367 0.7093; H 0.0083 0.2656 0.6409; H 0.4943 0.7942 0.7427; H 0.0013 0.1779 0.4939; H 0.3742 0.8969 0.6521; H 0.3219 0.6824 0.8527; H 0.1747 0.3343 0.3898; H 0.1168 0.1263 0.5901"}, "gas": {"Cu2(C10H21N2O)2": {"search": "The learned potential OrbMol-v2 relaxed 48 shaken starts, with any groups turned, and no other isomer tried. DFT relaxed the shape that it has in the crystal's start, and the potential's lowest. The second ended lower, by 6.9 kJ/mol.", "ligand_atoms_at_bonding_distance": "Cu has 2 N (×2)", "dipole_D": 1.44, "structure_Å": "Cu 0.294 1.080 -0.653; Cu -0.259 -0.950 0.574; O 3.037 -1.706 -1.673; O -2.986 1.891 1.561; N 1.561 0.073 -1.592; N 1.377 -1.646 -0.005; N -1.008 1.956 0.364; N -1.857 -0.115 1.070; C 1.958 -1.086 -1.074; C -1.921 1.221 0.992; C 4.148 -3.521 -2.716; C 1.715 -3.034 -3.259; C -4.432 2.482 3.344; C -1.941 2.207 3.760; C 0.868 0.821 -3.824; C 2.936 1.766 -2.717; C 2.561 -1.731 2.143; C 1.354 -3.762 1.255; C -1.342 4.080 -0.818; C 0.408 3.860 0.994; C -3.443 -1.504 -0.187; C -2.925 -2.004 2.232; C 2.802 -3.055 -2.195; C -3.167 1.716 3.004; C 2.053 0.529 -2.901; C 2.161 -2.516 0.888; C -0.977 3.420 0.514; C -3.094 -0.906 1.181; H 4.492 -2.864 -3.530; H 4.070 -4.547 -3.103; H 4.902 -3.504 -1.915; H 0.779 -2.618 -2.856; H 1.510 -4.060 -3.601; H 2.026 -2.435 -4.129; H -4.305 3.552 3.115; H -5.284 2.101 2.763; H -4.662 2.379 4.414; H -1.035 1.676 3.426; H -1.793 3.288 3.613; H -2.067 2.017 4.837; H 0.252 -0.079 -3.971; H 1.218 1.172 -4.808; H 0.225 1.604 -3.387; H 3.795 1.535 -2.069; H 2.358 2.579 -2.244; H 3.313 2.127 -3.687; H 3.150 -0.842 1.873; H 3.160 -2.356 2.826; H 1.658 -1.393 2.680; H 0.430 -3.468 1.781; H 1.931 -4.425 1.917; H 1.061 -4.328 0.357; H -0.625 3.781 -1.601; H -1.321 5.178 -0.730; H -2.348 3.772 -1.140; H 0.654 3.400 1.963; H 0.452 4.955 1.103; H 1.181 3.553 0.269; H -3.572 -0.708 -0.936; H -4.373 -2.093 -0.136; H -2.628 -2.165 -0.529; H -2.672 -1.581 3.216; H -2.106 -2.682 1.937; H -3.846 -2.600 2.331; H 2.478 -3.703 -1.364; H -3.312 0.643 3.214; H 2.668 -0.266 -3.350; H 3.092 -2.823 0.381; H -1.727 3.720 1.261; H -3.928 -0.247 1.475"}, "CuC10H21N2O (the monomer)": {"search": "The learned potential OrbMol-v2 relaxed 40 shaken starts, with its groups turned and its ligands swung about the metal. DFT relaxed the shape that it has in the crystal's start, and the potential's lowest. They ended within 0.3 kJ/mol. The potential then pulled loose donor atoms onto the metal, and searched again if that helped. DFT relaxed the result, which gained under 0.3 kJ/mol, if anything. A longer search with the potential, from another seed, then proposed a form. DFT relaxed that, which gained under 0.3 kJ/mol, if anything.", "net_unpaired_electrons": 0, "ligand_atoms_at_bonding_distance": "Cu has 2 N", "dipole_D": 1.2, "structure_Å": "Cu 1.091 -1.444 0.902; O -1.093 1.239 -0.444; N 0.606 0.494 0.985; N -0.337 -1.025 -0.421; C -0.279 0.235 0.030; C 0.703 2.066 2.848; C 2.508 2.027 1.080; C 0.337 1.933 -2.302; C -2.132 2.507 -2.158; C -1.240 -2.471 -2.172; C -2.229 -2.474 0.152; C 1.016 1.836 1.368; C -1.053 1.476 -1.890; C -1.560 -1.628 -0.937; H -0.375 1.956 3.037; H 1.015 3.073 3.167; H 1.236 1.325 3.466; H 3.096 1.282 1.642; H 2.844 3.032 1.382; H 2.724 1.893 0.009; H 0.598 2.880 -1.802; H 0.375 2.090 -3.391; H 1.092 1.175 -2.042; H -3.114 2.138 -1.827; H -2.185 2.727 -3.235; H -1.910 3.441 -1.621; H -2.145 -2.954 -2.573; H -0.515 -3.258 -1.906; H -0.789 -1.855 -2.965; H -1.541 -3.272 0.478; H -3.156 -2.942 -0.217; H -2.475 -1.855 1.028; H 0.440 2.567 0.771; H -1.295 0.532 -2.408; H -2.274 -0.830 -1.219"}}}, "run_times": ["r²SCAN single point on a molecule, to choose its spin, in VASP (70 atoms): 59 s on 32 vCPUs (AMD EPYC).", "rev-vdW-DF2 relaxation of a crystal and its cell in VASP (280 atoms): 3,977 s on 32 vCPUs (AMD EPYC).", "single points on a crystal, up to r²SCAN+rVV10, in VASP (280 atoms): 899 s on 32 vCPUs (AMD EPYC).", "single points on a crystal, up to PBE0, in VASP (280 atoms): 9,722 s on 32 vCPUs (AMD EPYC).", "rev-vdW-DF2 single point on a molecule in its crystal's shape, in VASP (70 atoms): 184 s on 32 vCPUs (AMD EPYC).", "a search of a molecule's shapes, with the learned potential OrbMol-v2, 4 runs (35 to 70 atoms): 60 to 345 s each on 8 vCPUs (AMD EPYC, Intel Xeon).", "rev-vdW-DF2 relaxation of a molecule in VASP, 2 runs (70 atoms): 1,215 to 1,272 s each on 32 vCPUs (AMD EPYC).", "single points on a molecule, up to r²SCAN+rVV10, in VASP (70 atoms): 581 s on 32 vCPUs (AMD EPYC).", "single points on a molecule, up to PBE0, in VASP (70 atoms): 499 s on 32 vCPUs (Intel Xeon).", "r²SCAN single point on a molecule, to choose its spin, in VASP, 2 runs (35 atoms): 70 to 113 s each on 16 vCPUs (AMD EPYC).", "rev-vdW-DF2 relaxation of a molecule in VASP, 4 runs (35 atoms): 497 to 1,275 s each on 16 vCPUs (AMD EPYC, Intel Xeon).", "single points on a molecule, up to r²SCAN+rVV10, in VASP (35 atoms): 302 s on 16 vCPUs (AMD EPYC).", "single points on a molecule, up to PBE0, in VASP (35 atoms): 248 s on 16 vCPUs (AMD EPYC)."]}